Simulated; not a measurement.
{"formula": "CsIF2", "space_group": "P6_3/mmc", "property": "band gap under pressure", "method": {"name": "r²SCAN, from cells of slightly less and more volume with the shape and atoms relaxed, at 0 K", "program": "dft", "known_error": "In our tests of r²SCAN on nine mostly stiff crystals without moments, the gap's dE/d ln V was on average 1.0 eV from the measured one and its dE/dP 7 meV per GPa, though a soft crystal's error per GPa can be many times that."}, "notes": ["The slopes leave out spin–orbit coupling, which can change them.", "The remaining notes are on the crystal's structure and ground state.", "The gap of a halide in r²SCAN is typically 25 to 35% too narrow, by our tests.", "With spin–orbit coupling a gap in r²SCAN is usually too narrow, so it needn't be nearer the real one than the gap without."], "caution": "Some of these results are doubtful; see the notes after them.", "structure": {"cell": {"a": 4.981, "c": 12.269}, "sites": [["Cs", "2a", 0, 0, 0], ["I", "2c", "1/3", "2/3", 0.25], ["F", "4f", "1/3", "2/3", 0.0785]], "relaxed_in": "r²SCAN", "starting_structure": "a calculated one from the Alexandria database"}, "values": {"gap_slope_with_pressure_meV_per_GPa": 21.8, "gap_slope_with_log_volume_eV": -0.28, "least_direct_gap_slope_with_log_volume_eV": -0.28, "hydrostatic_bulk_modulus_GPa": 12.8}, "ground_state": {"method": "r²SCAN", "program": "dft", "energy_above_hull_meV_per_atom": 0, "band_gap_eV": 3.0, "band_gap_with_spin_orbit_eV": 2.73, "magnetic_order": "none"}, "notes_on_the_results": {"notes": ["With 2% less and more volume (steps of 0.02 in ln V), and the shape and atoms relaxed, the pressure changes by +0.26 and −0.25 GPa, which is a bulk modulus of 12.8 GPa. Each 1% of volume changes a by 0.23% and c by 0.54%.", "The r²SCAN gap changes by +5 meV when squeezed and by −6 meV when stretched, so dE/d ln V is −0.28 eV and dE/dP is 21.8 meV per GPa.", "The gap stays direct, so the least direct gap has nearly the same slope.", "Its elastic constants didn't settle whether the structure is mechanically stable, and these results are for it with its symmetry kept.", "A slope of under 1 eV in the volume is within the method's error, so even its sign is unsure."]}, "run_times": {"this_property": ["r²SCAN relaxation in a fixed cell, 7 runs (8 atoms, 192 k-points): from 16 s (1 step) to 25 s (3 steps) on 4 vCPUs (Intel Xeon), summing to 2.4 min.", "r²SCAN single point with band energies, 3 runs (8 atoms, 50 k-points, bands at 26 k-points): 15 to 28 s each on 4 vCPUs (Intel Xeon), summing to 58 s.", "Together these used 13 vCPU-minutes."]}}